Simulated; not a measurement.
{"formula": "CeCu2Si2", "space_group": "I4/mmm", "property": "magnetic moments under pressure", "method": {"name": "r²SCAN, from cells of slightly less and more volume with the shape and atoms relaxed, at 0 K", "program": "dft", "known_error": "In our tests of r²SCAN on three strongly magnetic metals, the net moment's fall with pressure was within 12% of the measured one in two of them, but three times too small in YFe₂, and in 29 crystals whose d ln m/d ln V was 1 or more, another meta-GGA found no magnetic order in half, and typically differed by a factor of two in the rest."}, "notes": ["The remaining notes are on the crystal's structure and ground state.", "r²SCAN leaves the 4f electron of trivalent Ce at the Fermi level, which can make an insulator a metal. A partly filled 4f shell has several states in r²SCAN, and a calculation can end in one that is up to 0.1 eV per atom above the lowest.", "r²SCAN can give a metal moments that are too large, or that the real one lacks, and can choose the wrong order."], "structure": {"cell": {"a": 4.065, "c": 9.925}, "sites": [["Ce", "2a", 0, 0, 0], ["Cu", "4d", 0, 0.5, 0.25], ["Si", "4e", 0, 0, 0.3789]], "relaxed_in": "r²SCAN", "starting_structure": "a measured one from the Crystallography Open Database"}, "values": {"log_moment_slope_with_log_volume": 1.23, "hydrostatic_bulk_modulus_GPa": 113}, "measured": ["The measured bulk modulus is 112 ± 5.1 GPa, at room temperature, by x-ray diffraction under pressure (Tsuduki et al., Solid State Communications, 2005).", "A bulk modulus that is fitted to volumes under pressure depends on how fast the fit lets it rise with pressure, and can be off by several per cent. At room temperature it also tends to lie below its value at 0 K.", "Measured: bulk modulus 125 GPa."], "ground_state": {"method": "r²SCAN", "program": "dft", "energy_above_hull_meV_per_atom": 0, "magnetic_order": "antiferromagnetic"}, "notes_on_the_results": {"notes": ["With 2% less and more volume (steps of 0.02 in ln V), and the shape and atoms relaxed, in the same magnetic order, the pressure changes by +2.36 and −2.16 GPa, which is a bulk modulus of 113 GPa. Each 1% of volume changes a by 0.34% and c by 0.31%.", "The integral of the spin density's size, which is 0.19 μB per atom, changes by −2.55% when squeezed and by +2.39% when stretched, so d ln m/d ln V is 1.23."]}, "run_times": {"this_property": ["r²SCAN relaxation in a fixed cell, 7 runs (10 atoms, 576 k-points, spin-polarised): from 3.0 min (2 steps) to 5.0 min (1 step) on 16 vCPUs (AMD EPYC), summing to 27 min."]}}